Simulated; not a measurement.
{"formula": "TaMoO4", "space_group": "I4_1md", "property": "magnetic ordering temperature, exchange couplings and magnons", "method": {"name": "r²SCAN+U (U = 2.7 eV on Mo) fit to collinear orders' energies, with a classical Monte Carlo", "program": "The DFT code and UppASD 6.0.2", "known_error": "On oxides and fluorides with a U it was mostly too low, and came within a quarter of the measured ordering temperature for 7 of 9 in our first test but only 1 of 11 in a second, where it gave 0.1 to 2 times the measured one, and it was far too high for a ferromagnetic iodide."}, "notes": ["The couplings are from the energies of collinear orders, with the relaxed crystal held. 13 runs were made, in cells of up to 24 atoms. The k-meshes have 72 to 125 points.", "The Curie–Weiss temperature is much rougher than an ordering temperature, and can have the wrong sign where couplings compete.", "A coupling's neighbours are the number of such pairs that an atom of its first site has, on average.", "With the same couplings, quantum spins S would have mean-field and Curie–Weiss temperatures (S + 1)/S times as large as these classical ones.", "With a U the couplings and magnons may still be too strong. Classical spins order too low, which can hide that in the temperature.", "The values leave out spin–orbit coupling.", "The remaining notes are on the crystal's structure and ground state.", "The gap in r²SCAN+U may be too narrow, but a U on Mo or W can also open a gap in a crystal that is really a metal.", "r²SCAN+U can choose the wrong magnetic order, or give one to a crystal that really has none.", "A U can give moments to a compound with one d electron that really has none, as it does the metal SrVO₃, and VO₂, whose ions really pair."], "caution": "The crystal's structure or ground state is in some doubt; see the notes after the results.", "values": {"curie_temperature_K": 52, "mean_field_temperature_K": 89, "curie_weiss_temperature_K": 89, "model_keeps_the_order": true, "magnon_bandwidth_meV": 101, "spin_wave_stiffness_meV_Å2": 79, "exchange_stiffness_pJ_per_m": 0.45, "mean_spins_with_what_they_induce_μB": {"Mo": 1.0}, "chief_couplings": [{"pair": "Mo–Mo", "distance_Å": 3.75, "neighbours": 4, "J_meV": 6.24}, {"pair": "Mo–Mo", "distance_Å": 5.61, "neighbours": 4, "J_meV": 0.08}, {"pair": "Mo–Mo", "distance_Å": 5.69, "neighbours": 8, "J_meV": 0.13}, {"pair": "Mo–Mo", "distance_Å": 5.9, "neighbours": 2, "J_meV": -0.05}, {"pair": "Mo–Mo", "distance_Å": 6.89, "neighbours": 2, "J_meV": -1.21}, {"pair": "Mo–Mo", "distance_Å": 6.89, "neighbours": 2, "J_meV": -0.41}]}, "structure": {"cell": {"a": 6.888, "c": 5.902}, "sites": [["Ta", "4a", 0, 0, 0], ["Mo", "4a", 0, 0, 0.4732], ["O", "8b", 0, 0.2853, 0.47], ["O", "8b", 0, 0.2933, 0.9969]], "relaxed_in": "r²SCAN+U (U = 2.7 eV on Mo)", "starting_structure": "a guess, made by putting other elements into another crystal's structure, and relaxing or resizing it with learned potentials"}, "ground_state": {"method": "r²SCAN+U", "program": "dft", "energy_above_hull_meV_per_atom": 205, "magnetic_order": "ferromagnetic"}, "notes_on_the_results": {"notes": ["They are fitted to E = −Σ J e·e over pairs of unit vectors, so a positive J favours parallel spins. There are 6 couplings, out to 6.9 Å, which take in those of longer bonds. The fit misses the energies by 0.01 meV per spin, where those energies span 25 meV per spin.", "All of one atom's couplings add up to: Mo +23.0 meV.", "In the model this order is stable against every small turn, so no spiral, canting or other order lies lower.", "The magnons are from linear spin-wave theory without anisotropy. Their stiffness is the geometric mean of three principal values that run from 66 to 86 meV Å².", "The remaining notes are on the crystal's structure and ground state.", "The crystal lies 205 meV per atom above another structure of this formula, one from our own calculations in space group P-42_1m.", "The gap depends on the magnetic order: on the k-points of the final runs in r²SCAN+U, an order with opposed spins at +5.3 meV per Mo has a gap about 0.4 eV wider than the given order's."]}, "run_times": {"this_property": ["r²SCAN+U single point, 3 runs (spin-polarised): from 16 s (12 atoms, 5×5×5 k-mesh) to 40 s (24 atoms, 72 k-points) on 4 vCPUs (AMD EPYC), summing to 78 s.", "r²SCAN+U single point, 10 runs (24 atoms, spin-polarised): from 16 s to 43 s (both of those: 75 k-points) on 16 vCPUs (AMD EPYC), summing to 4.4 min.", "UppASD, classical Heisenberg Monte Carlo temperature scan with the model's ground state and spin waves (2 spins and 22 couplings per cell, supercells of some thousands of spins): 30 s on 16 vCPUs (AMD EPYC).", "Together these used 83 vCPU-minutes."]}}